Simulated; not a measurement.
{"title": "C in place of Ge, by its depth in Ge(001)-2×1, strained by −3.0% in its plane", "sort": "surface segregation", "process": "epitaxy on Ge from the vapour, or its doping, pretreatment or contamination", "equation": "C (deep) + Ge (shallow) → C (shallow) + Ge (deep)", "surface": "Ge(001)-2×1, strained by −3.0% in its plane: rows of dimers, four to a cell. It is clean.", "series": [{"series": "surface segregation, as the strain changes (dopant: C; crystal: Ge; face: (001)-2×1; cover: none; in a cell of four dimers)", "what_changes": "the strain", "here": "strained by −3.0% in its plane"}, {"series": "surface segregation, as the crystal changes (dopant: C; face: (001)-2×1; cover: none; strain: strained by −3.0% in its plane)", "what_changes": "the crystal", "here": "Ge, in a cell of four dimers"}, {"series": "surface segregation, as the dopant changes (crystal: Ge; face: (001)-2×1; cover: none; strain: strained by −3.0% in its plane; in a cell of four dimers)", "what_changes": "the dopant", "here": "C"}], "method": {"slab": "The slab has 14 atomic layers, and was built, before its strain, at the bulk's r²SCAN+rVV10 lattice constants. Its lowest two layers are held, as is the underside's ending of H. The top's reconstruction and cover were chosen, and weren't tested against others. The dopant was relaxed from the lattice's sites. No other form, such as an interstitial, was searched for. For this record DFT relaxed all but the 32 held atoms of the slab's 128 (Ge₁₁₁CH₁₆), in a periodic cell of 10.97 by 10.97 Å at 90° (1.20 nm²) that is 32.5 Å high.", "dft": "Plane-wave PAW DFT in our DFT code, with a cutoff of 510 eV (around which the plane waves fade out), a 2×2 mesh of k-points shifted from Γ by 0.5 and 0.5 of a step, Gaussian smearing of 0.02 eV and a dipole correction. Structures were converged on r²SCAN+rVV10's own forces, to 0.03 eV/Å unless a doubt says otherwise, by our optimiser, in which a learned potential only chooses the next point. Each energy is then a single point with a search for lower electronic states, magnetic ones included. The values in HSE06-D3(BJ), rev-vdW-DF2 and RPBE are such single points on r²SCAN+rVV10's structures, and not those methods' own minima or saddles. RPBE has no dispersion term, so can put a state that dispersion binds, as it does a large adsorbed molecule, far too high.", "search": "Each slab was relaxed by DFT from the built lattice, with no search for rebuilt forms, so a lower form may exist."}, "known_errors": ["This sort of step missed our check against measurements. Against 6 measured segregation enthalpies on Si(001) and Ge(001), r²SCAN+rVV10 was off by 0.29 eV on average (53% of their mean size), and too low in 4. On the same structures the error was 0.30 eV (53%) in HSE06-D3(BJ), 0.26 eV (47%) in rev-vdW-DF2, 0.28 eV (51%) in RPBE. Of 9 differences over 0.3 eV between those cases, r²SCAN+rVV10 had the right sign in 8, and was off by 0.39 eV (72%) on average. The references are all one laboratory's, from growth that may not have reached equilibrium, and no compound was checked.", "On our structures, mostly of non-metals, VASP's single points repeated 133 of r²SCAN+rVV10's barriers to 0.008 eV on average (1% of their mean size), and 159 reaction energies to 0.012 eV (1%). A finer k-mesh moved such values by under 0.01 eV on average (under 1%), and by 0.17 eV at most.", "Segregation energies can depend more on the k-mesh than that average, where the dopant gives a carrier. A dopant can also give its carrier to the surface's own states, and its energy then needn't have levelled off by the deep reference's layer.", "Energies are electronic ones, extrapolated to no smearing, with no zero-point, thermal or entropy terms and no spin–orbit coupling. They hold for this slab and coverage, and the slab's size wasn't varied for this case."], "doubts": ["Some of these results are doubtful; see the notes after them."], "values": [{"quantity": "segregation energy to the top atomic layer", "definition": "The neutral slab's energy with the C atom there, less that with it in the ninth atomic layer, so it's negative where the shallower site is favoured. There is one C atom to 120 Å² of the face, so neither state is the dilute bulk's.", "eV": {"r²SCAN+rVV10": -0.22, "HSE06-D3(BJ)": -0.17, "rev-vdW-DF2": 0.0, "RPBE": -0.02}, "agreement": "The slab's 3 methods with dispersion span 0.22 eV, or 100% of r²SCAN+rVV10's value."}, {"quantity": "segregation energy to the second atomic layer", "definition": "As for the value before, at this site.", "eV": {"r²SCAN+rVV10": -0.34, "HSE06-D3(BJ)": -0.24, "rev-vdW-DF2": -0.38, "RPBE": -0.39}, "agreement": "The slab's 3 methods with dispersion agree on the sign, and span 0.14 eV, or 41% of r²SCAN+rVV10's value. RPBE, without dispersion, has the same sign as r²SCAN+rVV10."}, {"quantity": "segregation energy to the third atomic layer (between the dimer rows)", "definition": "As for the value before, at this site.", "eV": {"r²SCAN+rVV10": 0.23, "HSE06-D3(BJ)": 0.24, "rev-vdW-DF2": 0.13, "RPBE": 0.14}, "agreement": "The slab's 3 methods with dispersion agree on the sign, and span 0.11 eV, or 48% of r²SCAN+rVV10's value. RPBE, without dispersion, has the same sign as r²SCAN+rVV10."}, {"quantity": "segregation energy to the third atomic layer (under a dimer row)", "definition": "As for the value before, at this site.", "eV": {"r²SCAN+rVV10": -0.63, "HSE06-D3(BJ)": -0.58, "rev-vdW-DF2": -0.6, "RPBE": -0.62}, "agreement": "The slab's 3 methods with dispersion agree on the sign, and span 0.05 eV, or 8% of r²SCAN+rVV10's value. RPBE, without dispersion, has the same sign as r²SCAN+rVV10."}, {"quantity": "segregation energy to the fourth atomic layer (between the dimer rows)", "definition": "As for the value before, at this site.", "eV": {"r²SCAN+rVV10": 0.23, "HSE06-D3(BJ)": 0.29, "rev-vdW-DF2": 0.13, "RPBE": 0.14}, "agreement": "The slab's 3 methods with dispersion agree on the sign, and span 0.16 eV, or 70% of r²SCAN+rVV10's value. RPBE, without dispersion, has the same sign as r²SCAN+rVV10."}, {"quantity": "segregation energy to the fourth atomic layer (under a dimer row)", "definition": "As for the value before, at this site.", "eV": {"r²SCAN+rVV10": -0.5, "HSE06-D3(BJ)": -0.52, "rev-vdW-DF2": -0.45, "RPBE": -0.44}, "agreement": "The slab's 3 methods with dispersion agree on the sign, and span 0.07 eV, or 14% of r²SCAN+rVV10's value. RPBE, without dispersion, has the same sign as r²SCAN+rVV10."}, {"quantity": "segregation energy to the sixth atomic layer", "definition": "As for the value before, at this site.", "eV": {"r²SCAN+rVV10": -0.08, "HSE06-D3(BJ)": -0.06, "rev-vdW-DF2": -0.1, "RPBE": -0.09}, "agreement": "The slab's 3 methods with dispersion agree on the sign, and span 0.04 eV. RPBE, without dispersion, has the same sign as r²SCAN+rVV10."}], "states": {"about": "All of these are r²SCAN+rVV10's, unless a key names another method. An atom's number is its place in the cell, and a bonded neighbour is any atom within about 1.3 times the sum of the covalent radii, which at a saddle can be a mere contact. Bader's charges are left out where their basins were doubtful, and on a slab with covalent bonds between like atoms, where their signs can mislead. Löwdin's are on another scale, and are too positive by the electrons that their orbitals miss, as their mean shows. A slab's gap and edges are those of the whole thin slab at its k-points, surface states and underside included, so they aren't the material's own. Those points omit Γ, so they can overstate even the slab's gap, and serve only to compare states. The dipole is the whole cell's, and is positive where its positive end is on top.", "each": [{"state": "C in the top atomic layer", "formula": "Ge₁₁₁CH₁₆", "forms_relaxed_by_dft": 2, "bonded_neighbours_Å": {"C6": "Ge8 1.88, Ge13 1.93, Ge12 1.94"}, "loewdin_charges_e": {"C6": -0.7, "mean of all atoms": 0.03}, "gap_eV": {"r²SCAN+rVV10": 0.16, "HSE06-D3(BJ)": 0.49}, "band_edges_from_the_vacuum_eV": {"r²SCAN+rVV10": {"highest_filled": -4.48, "lowest_empty": -4.32}, "HSE06-D3(BJ)": {"highest_filled": -4.54, "lowest_empty": -4.05}}, "dipole_e_Å": -0.03, "positions_Å": "C6 6.13 6.11 24.92; Ge8 7.45 7.43 25.11; Ge12 6.79 4.37 24.37; Ge13 4.39 6.75 24.39"}, {"state": "C in the second atomic layer", "formula": "Ge₁₁₁CH₁₆", "forms_relaxed_by_dft": 4, "bonded_neighbours_Å": {"C12": "Ge6 1.98, Ge22 2.02, Ge20 2.02, Ge4 2.15"}, "loewdin_charges_e": {"C12": -0.69, "mean of all atoms": 0.03}, "gap_eV": {"r²SCAN+rVV10": 0.4, "HSE06-D3(BJ)": 0.64}, "band_edges_from_the_vacuum_eV": {"r²SCAN+rVV10": {"highest_filled": -4.68, "lowest_empty": -4.28}, "HSE06-D3(BJ)": {"highest_filled": -4.7, "lowest_empty": -4.06}}, "dipole_e_Å": -0.14, "positions_Å": "Ge4 8.05 3.43 25.59; Ge6 6.11 5.97 24.88; C12 6.88 4.35 24.04; Ge20 5.66 3.03 23.10; Ge22 8.24 5.28 22.87"}, {"state": "C in the third atomic layer (between the dimer rows)", "formula": "Ge₁₁₁CH₁₆", "forms_relaxed_by_dft": 2, "bonded_neighbours_Å": {"C20": "Ge26 2.06, Ge27 2.07, Ge9 2.07, Ge12 2.07"}, "loewdin_charges_e": {"C20": -0.63, "mean of all atoms": 0.03}, "gap_eV": {"r²SCAN+rVV10": 0.25, "HSE06-D3(BJ)": 0.55}, "band_edges_from_the_vacuum_eV": {"r²SCAN+rVV10": {"highest_filled": -4.58, "lowest_empty": -4.33}, "HSE06-D3(BJ)": {"highest_filled": -4.64, "lowest_empty": -4.09}}, "dipole_e_Å": -0.08, "positions_Å": "Ge9 4.24 1.55 24.00; Ge12 6.77 3.87 24.02; C20 5.50 2.73 22.85; Ge26 6.68 1.50 21.69; Ge27 4.31 3.96 21.69"}, {"state": "C in the third atomic layer (under a dimer row)", "formula": "Ge₁₁₁CH₁₆", "forms_relaxed_by_dft": 2, "bonded_neighbours_Å": {"C22": "Ge30 2.00, Ge28 2.00, Ge14 2.06, Ge12 2.06"}, "loewdin_charges_e": {"C22": -0.68, "mean of all atoms": 0.03}, "gap_eV": {"r²SCAN+rVV10": 0.31, "HSE06-D3(BJ)": 0.59}, "band_edges_from_the_vacuum_eV": {"r²SCAN+rVV10": {"highest_filled": -4.65, "lowest_empty": -4.34}, "HSE06-D3(BJ)": {"highest_filled": -4.71, "lowest_empty": -4.11}}, "dipole_e_Å": -0.11, "positions_Å": "Ge12 7.14 4.37 23.88; Ge14 9.33 6.60 23.88; C22 8.23 5.49 22.54; Ge28 9.41 4.29 21.45; Ge30 7.05 6.68 21.45"}, {"state": "C in the fourth atomic layer (between the dimer rows)", "formula": "Ge₁₁₁CH₁₆", "forms_relaxed_by_dft": 2, "bonded_neighbours_Å": {"C27": "Ge38 2.07, Ge35 2.08, Ge21 2.08, Ge20 2.09"}, "loewdin_charges_e": {"C27": -0.63, "mean of all atoms": 0.03}, "gap_eV": {"r²SCAN+rVV10": 0.32, "HSE06-D3(BJ)": 0.59}, "band_edges_from_the_vacuum_eV": {"r²SCAN+rVV10": {"highest_filled": -4.63, "lowest_empty": -4.31}, "HSE06-D3(BJ)": {"highest_filled": -4.67, "lowest_empty": -4.07}}, "dipole_e_Å": -0.12, "positions_Å": "Ge20 5.32 2.91 22.70; Ge21 2.98 5.27 22.71; C27 4.15 4.11 21.45; Ge35 2.98 2.96 20.17; Ge38 5.29 5.29 20.18"}, {"state": "C in the fourth atomic layer (under a dimer row)", "formula": "Ge₁₁₁CH₁₆", "forms_relaxed_by_dft": 2, "bonded_neighbours_Å": {"C30": "Ge38 2.03, Ge22 2.04, Ge24 2.04, Ge40 2.05"}, "loewdin_charges_e": {"C30": -0.66, "mean of all atoms": 0.03}, "gap_eV": {"r²SCAN+rVV10": 0.1, "HSE06-D3(BJ)": 0.42}, "band_edges_from_the_vacuum_eV": {"r²SCAN+rVV10": {"highest_filled": -4.54, "lowest_empty": -4.44}, "HSE06-D3(BJ)": {"highest_filled": -4.61, "lowest_empty": -4.19}}, "dipole_e_Å": -0.07, "positions_Å": "Ge22 8.03 5.71 22.46; Ge24 5.71 8.04 22.46; C30 6.85 6.85 21.26; Ge38 5.66 5.66 20.12; Ge40 8.08 8.07 20.15"}, {"state": "C in the sixth atomic layer", "formula": "Ge₁₁₁CH₁₆", "forms_relaxed_by_dft": 2, "bonded_neighbours_Å": {"C44": "Ge52 2.06, Ge38 2.06, Ge36 2.07, Ge54 2.07"}, "loewdin_charges_e": {"C44": -0.64, "mean of all atoms": 0.03}, "gap_eV": {"r²SCAN+rVV10": 0.26, "HSE06-D3(BJ)": 0.56}, "band_edges_from_the_vacuum_eV": {"r²SCAN+rVV10": {"highest_filled": -4.59, "lowest_empty": -4.33}, "HSE06-D3(BJ)": {"highest_filled": -4.64, "lowest_empty": -4.08}}, "dipole_e_Å": -0.09, "positions_Å": "Ge36 7.98 2.91 19.73; Ge38 5.67 5.28 19.71; C44 6.83 4.10 18.49; Ge52 5.68 2.93 17.25; Ge54 8.04 5.30 17.30"}, {"state": "C in the ninth atomic layer", "formula": "Ge₁₁₁CH₁₆", "forms_relaxed_by_dft": 2, "bonded_neighbours_Å": {"C70": "Ge59 2.07, Ge77 2.07, Ge76 2.07, Ge62 2.08"}, "loewdin_charges_e": {"C70": -0.63, "mean of all atoms": 0.03}, "gap_eV": {"r²SCAN+rVV10": 0.16, "HSE06-D3(BJ)": 0.48}, "band_edges_from_the_vacuum_eV": {"r²SCAN+rVV10": {"highest_filled": -4.54, "lowest_empty": -4.38}, "HSE06-D3(BJ)": {"highest_filled": -4.61, "lowest_empty": -4.13}}, "dipole_e_Å": -0.06, "positions_Å": "Ge59 4.30 4.31 15.38; Ge62 6.66 6.66 15.41; C70 5.49 5.49 14.16; Ge76 6.68 4.31 12.95; Ge77 4.31 6.68 12.95"}]}, "notes_on_the_results": {"doubts": ["The slab is bonded otherwise in the state “C in the second atomic layer” than in “C in the ninth atomic layer” (Ge5–Ge22 formed), so the energy between them includes that rebuilding."]}, "run_times": ["r²SCAN+rVV10 relaxation in our DFT code, with the learned potential PET-MAD choosing the steps, 18 runs (128 atoms): 222 to 910 s each on 16 vCPUs (AMD EPYC, Intel Xeon).", "r²SCAN+rVV10 single point in our DFT code, with a search for lower electronic states, 18 runs (128 atoms): 380 to 2,174 s each on 16 vCPUs (AMD EPYC, AMD EPYC 9755, Intel Xeon, Intel Xeon 6975P-C).", "rev-vdW-DF2 single point in our DFT code, with a search for lower electronic states, 8 runs (128 atoms): 212 to 1,437 s each on 16 vCPUs (AMD EPYC, AMD EPYC 9755, Intel Xeon).", "RPBE single point in our DFT code, with a search for lower electronic states, 8 runs (128 atoms): 274 to 910 s each on 16 vCPUs (AMD EPYC, Intel Xeon, Intel Xeon 6975P-C).", "HSE06-D3(BJ) single point in our DFT code, with a search for lower electronic states, 8 runs (128 atoms): 685 to 2,442 s each on 32 vCPUs (AMD EPYC, AMD EPYC 9755, Intel Xeon)."]}